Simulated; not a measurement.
{"property": "energy of a planar fault", "host": "InP", "host_structure": "zinc-blende", "fault": "intrinsic stacking fault on (1 1 1)", "condition": "+2% of biaxial strain", "series": ["The intrinsic stacking fault on (1 1 1) in zinc-blende InP, by biaxial strain"], "definition": "The energy is the excess over the perfect crystal, for each unit of the fault's area. The strain lies in the fault's plane, and the crystal is free along the normal.", "method": "r²SCAN, with plane waves and PAW, in a periodic cell of 28 atoms with no vacuum, and one fault in its 47 Å. The stacking defines the structure, so none was searched for. The atoms and the cell relaxed along the normal, keeping the threefold symmetry. The plane waves faded out smoothly about a cutoff of 360 eV, with Gaussian smearing of 0.01 eV, and energies are taken to zero width. It was relaxed on 6×6×1 k-points, and its energy is on 11×11×1. The DFT code's search for lower electronic states ran on each final structure, and included magnetic ones. HSE06, PBEsol and LDA repeated it as single points on r²SCAN's structures, at 300, 300 and 300 eV. The structures were scaled by 0.995 for PBEsol and 0.987 for LDA, which brings the pure host to that functional's own volume. HSE06 took the coarser mesh, and its energies add r²SCAN's change from that to the finer one. TASK gave band edges alone. There is no spin–orbit coupling, and no vibration or temperature. Neighbours are listed out to 3.12 Å, or to 1.22 times the nearest one's distance if that is more.", "known_errors": "Against measured intrinsic, I2 and single Shockley faults in 20 semiconductors, the median error was 10% (6 mJ/m²) in r²SCAN, 11% in HSE06, 18% in PBEsol and 29% in LDA. r²SCAN missed by a factor of 1.7 to 4.6 in ZnO, where it was low, and in GaN, InN, BeO, ZnS and ZnSe, where it was high. Other stackings' energies weren't checked. Cells half as long again moved 14 faults' energies by 1.2 mJ/m² (0.5%) on average, and at most by 9 (2.5%). The effect of strain or of carriers hasn't been checked against measurements.", "fault_energy_mJ_per_m2": {"r2SCAN": 27.2, "HSE06": 22.9, "PBEsol": 26.9, "LDA": 31.6}, "agreement": "The methods agree on the sign. They span 8.7, or 32% of their mean size.", "band_edges": {"about": "These are one-electron levels of the repeated cell, with no exciton. Each shift is from the perfect crystal's edge, aligned by the atoms' potentials midway between faults, and a narrowing over the gap means that the bands overlap. r²SCAN looked for the edges at the crystal's valleys and along lines of the plane's zone, and the other functionals took its best k-points, which are in the cell's first two reciprocal vectors. A share is a level's within 4 Å of a fault's middle, where 21% of the atoms lie. A level that the fault binds weakly or repels depends on the faults' spacing, and on the field that their steps of potential leave between them. A shift away from the gap comes from the repetition, and a lone fault has none. Against 12 measured falls of an exciton's energy at stacking faults, HSE06's narrowing had a median error of 23% (0.03 eV). It was within 15% for six of seven faults in 4H-SiC and 78% too large for the (4,1) fault, and 31 to 52% too small in GaN, ZnO and GaAs. Other boundaries' levels weren't checked. Cells half as long again moved five narrowings by 0.02 eV (14%) on average, and more than doubled 3C-SiC's, which is polar.", "HSE06": {"perfect_gap_eV": 1.043, "narrowing_eV": -0.021, "last_filled_level": {"shift_eV": -0.007, "share_near_a_fault": 0.2, "k_in_the_plane": [0.0, 0.0]}, "first_empty_level": {"shift_eV": 0.014, "share_near_a_fault": 0.18, "k_in_the_plane": [0.0, 0.0]}}, "r2SCAN": {"perfect_gap_eV": 0.733, "narrowing_eV": -0.021, "last_filled_level": {"shift_eV": -0.007, "share_near_a_fault": 0.2, "k_in_the_plane": [0.0, 0.0]}, "first_empty_level": {"shift_eV": 0.014, "share_near_a_fault": 0.18, "k_in_the_plane": [0.0, 0.0]}}, "TASK": {"perfect_gap_eV": 1.482, "narrowing_eV": -0.021, "last_filled_level": {"shift_eV": -0.006, "share_near_a_fault": 0.2, "k_in_the_plane": [0.0, 0.0]}, "first_empty_level": {"shift_eV": 0.015, "share_near_a_fault": 0.16, "k_in_the_plane": [0.0, 0.0]}}, "agreement_on_the_narrowing": "The methods agree on the sign. They span 0, or 0% of their mean size."}, "rise_in_an_electron's_potential_energy_across_the_fault_towards_the_cation_face_eV": {"r2SCAN": 0.049, "HSE06": 0.057, "PBEsol": 0.04, "LDA": 0.033}, "at_the_fault_r2SCAN": {"energy_for_each_cell_of_the_plane_meV": 26.6, "area_of_that_cell_ang2": 15.72, "on_the_coarser_mesh_mJ_per_m2": 26.8, "expansion_along_the_normal_ang": 0.026, "layers_by_cubic_or_hexagonal_stacking": "cccccchhcccccc", "nearest_inequivalent_atoms": [{"element": "P", "height_ang": -3.79, "stacking": "cubic", "neighbours_ang": "1 In at 2.562, 3 In at 2.591", "bader_charge_e": -0.98}, {"element": "In", "height_ang": -2.98, "stacking": "hexagonal", "neighbours_ang": "1 P at 2.570, 3 P at 2.591", "bader_charge_e": 0.98}, {"element": "P", "height_ang": -0.41, "stacking": "hexagonal", "neighbours_ang": "1 In at 2.570, 3 In at 2.591", "bader_charge_e": -0.98}, {"element": "In", "height_ang": 0.41, "stacking": "hexagonal", "neighbours_ang": "1 P at 2.570, 3 P at 2.591", "bader_charge_e": 0.98}, {"element": "P", "height_ang": 2.98, "stacking": "hexagonal", "neighbours_ang": "1 In at 2.570, 3 In at 2.589", "bader_charge_e": -0.98}, {"element": "In", "height_ang": 3.79, "stacking": "cubic", "neighbours_ang": "1 P at 2.562, 3 P at 2.589", "bader_charge_e": 0.98}]}, "perfect_crystal_r2SCAN": {"space_group": "F-43m (216)", "unstrained_cell_to_which_the_indices_refer": {"a_ang": 5.907, "b_ang": 5.907, "c_ang": 5.907, "alpha": 90.0, "beta": 90.0, "gamma": 90.0}, "bulk_modulus_at_fixed_shape_and_sites_GPa": 68, "unstrained_gap_eV": 1.03, "stress_xx_yy_zz_GPa_tension_positive": [2.7, 2.7, 0.0], "atoms": [{"element": "P", "neighbours_ang": "1 In at 2.562, 3 In at 2.590", "bader_charge_e": -0.97}, {"element": "In", "neighbours_ang": "1 P at 2.562, 3 P at 2.590", "bader_charge_e": 0.97}]}, "structure_r2SCAN": {"space_group": "P3m1 (156)", "cell_ang": [[4.26, 0.0, 0.0], [2.13, 3.69, 0.0], [0.0, 0.0, 47.232]], "atoms_ang": ["In 0.000 0.000 -0.013", "P 0.000 0.000 2.549", "In 4.260 2.460 3.359", "P 4.260 2.460 5.921", "In 2.130 1.230 6.730", "P 2.130 1.230 9.293", "In 0.000 0.000 10.102", "P 0.000 0.000 12.665", "In 4.260 2.460 13.474", "P 4.260 2.460 16.037", "In 2.130 1.230 16.846", "P 2.130 1.230 19.408", "In 0.000 0.000 20.223", "P 0.000 0.000 22.793", "In 2.130 1.230 23.608", "P 2.130 1.230 26.178", "In 0.000 0.000 26.988", "P 0.000 0.000 29.550", "In 4.260 2.460 30.359", "P 4.260 2.460 32.922", "In 2.130 1.230 33.731", "P 2.130 1.230 36.294", "In 0.000 0.000 37.103", "P 0.000 0.000 39.665", "In 4.260 2.460 40.475", "P 4.260 2.460 43.037", "In 2.130 1.230 43.847", "P 2.130 1.230 46.409"]}, "run_times": ["r²SCAN relaxation of the perfect crystal, in the DFT code (2 atoms): 7 s on 8 vCPUs (AMD EPYC).", "r²SCAN relaxation of a fault, with single points of it and of the perfect crystal, in the DFT code (28 atoms): 74 s on 16 vCPUs (AMD EPYC).", "HSE06 single points on r²SCAN's structures, in the DFT code (28 atoms): 145 s on 16 vCPUs (AMD EPYC).", "PBEsol search for the perfect crystal's volume, in the DFT code (2 atoms): 4 s on 8 vCPUs (AMD EPYC).", "PBEsol single points on r²SCAN's structures, in the DFT code (28 atoms): 75 s on 16 vCPUs (AMD EPYC).", "LDA search for the perfect crystal's volume, in the DFT code (2 atoms): 4 s on 8 vCPUs (AMD EPYC).", "LDA single points on r²SCAN's structures, in the DFT code (28 atoms): 48 s on 16 vCPUs (AMD EPYC).", "TASK single points on r²SCAN's structures, in the DFT code (28 atoms): 126 s on 16 vCPUs (AMD EPYC)."]}